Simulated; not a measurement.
{"formula": "Y2SiO4(CO3)", "space_group": "P-1", "property": "spin–orbit splittings at the band edges", "method": {"name": "r²SCAN with spin–orbit coupling", "program": "dft", "known_error": "In our tests on 11 semiconductors with no atom heavier than tellurium, r²SCAN's split-off energies were typically 5% under the measured ones (in Carrier and Wei, arXiv:cond-mat/0403409), while its gaps are usually too narrow, and its spin splittings have had only one test against measurement (Sakano et al., arXiv:1205.3005)."}, "notes": ["The bands, and so the gap, were made self-consistent with spin–orbit coupling, with no atom moved.", "The crystal has an inversion, which with time reversal keeps every level twofold, so no band's spins are split.", "Coordinates of k are in the reciprocal axes of the conventional cell.", "The remaining notes are on the crystal's structure and ground state.", "The gap in r²SCAN is typically 20 to 30% too narrow, by our tests."], "structure": {"cell": {"a": 6.464, "b": 6.579, "c": 6.654, "alpha": 95.63, "beta": 116.35, "gamma": 92.57}, "sites": [["Y", "2i", 0.2438, 0.3316, 0.3113], ["Y", "2i", 0.2489, 0.0857, 0.7983], ["Si", "2i", 0.2365, 0.842, 0.2586], ["C", "2i", 0.3054, 0.5891, 0.7666], ["O", "2i", 0.0204, 0.2482, 0.9377], ["O", "2i", 0.1566, 0.7158, 0.75], ["O", "2i", 0.1679, 0.0161, 0.4115], ["O", "2i", 0.2348, 0.403, 0.6653], ["O", "2i", 0.3725, 0.6678, 0.4071], ["O", "2i", 0.3862, 0.9666, 0.1591], ["O", "2i", 0.4775, 0.3537, 0.122]], "relaxed_in": "r²SCAN", "starting_structure": "a measured one from the Crystallography Open Database"}, "values": {"r²SCAN_gap_without_the_coupling_eV": 5.58, "r²SCAN_gap_with_the_coupling_eV": 5.58, "valence_top_at": "Γ", "conduction_bottom_at": "near k = (0.06, 0.4, 0.4)", "valence_spin_splitting_meV": 0, "valence_spin_splitting_coefficient_α_eV_Å": 0, "conduction_spin_splitting_meV": 0, "conduction_spin_splitting_coefficient_α_eV_Å": 0}, "ground_state": {"method": "r²SCAN", "program": "dft", "energy_above_hull_meV_per_atom": 0, "magnetic_order": "none"}, "notes_on_the_results": {"notes": ["Without the coupling, neither edge is a threefold level that lies clear of the other bands, so no split-off energy is given."]}, "run_times": {"this_property": ["r²SCAN+SOC single point with band energies (22 atoms, 48 k-points, with a search for the band edges): 14 min on 16 vCPUs (Intel Xeon)."]}}